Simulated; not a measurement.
{"formula": "Ca2Ga3Sn", "space_group": "Cm", "property": "plasma frequency and Fermi velocity", "method": {"name": "r²SCAN", "program": "The DFT code and BoltzTraP2 26.3.1", "known_error": "In our tests on 28 metals, its plasma frequencies missed the measured ones by 13% in the median and were mostly too high, most of all in the magnets Fe and FeSn, at 1.7 and 2.6 times the measured."}, "notes": ["BoltzTraP2 interpolated the bands from 1150 irreducible k-points. The sums over the Fermi surface are at 300 K, without spin–orbit coupling. The plasma frequency is Drude's, unscreened. All electrons are taken to have one mean free path λ, which isn't calculated. Correlations that make electrons heavier are left out."], "structure": {"cell": {"a": 11.203, "b": 4.461, "c": 7.269, "beta": 130.9}, "sites": [["Ca", "2a", 0, 0, 0], ["Ca", "2a", 0.1193, 0, 0.621], ["Ga", "2a", 0.3877, 0, 0.2057], ["Ga", "2a", 0.4208, 0, 0.6039], ["Ga", "2a", 0.7227, 0, 0.0247], ["Sn", "2a", 0.7226, 0, 0.4172]], "relaxed_in": "r²SCAN", "starting_structure": "a calculated one from the Alexandria database"}, "values": {"plasma_frequency_eV": 3.6, "rms_fermi_velocity_1e5_m_per_s": 5.57, "resistivity_times_mean_free_path_1e-16_ohm_m2": 22.3, "lowest_plasma_frequency_eV": 3.11, "highest_plasma_frequency_eV": 4.18, "resistivity_times_mean_free_path_along_best_axis_1e-16_ohm_m2": 17.9, "resistivity_times_mean_free_path_along_worst_axis_1e-16_ohm_m2": 26.2}, "ground_state": {"method": "r²SCAN", "program": "dft", "energy_above_hull_meV_per_atom": 74, "magnetic_order": "none"}, "notes_on_the_results": {"notes": ["The plasma frequency is 4.18 eV at 5° from the normal to the bc plane, 3.42 along b and 3.11 at 5° from c, with a root mean square of 3.60. On their own k-mesh, these sums have 0.36 states per eV and atom at the Fermi level.", "The resistivity times λ is 17.9 × 10⁻¹⁶ Ω m² at 7° from the normal to the bc plane, 24.7 along b and 26.2 at 7° from c, with a harmonic mean of 22.3."]}, "run_times": {"this_property": ["r²SCAN single point with band energies, 5 runs (6 atoms, 360 k-points): from 13 s (bands at 409 k-points) to 21 s (bands at 1,150 k-points) on 16 vCPUs (AMD EPYC), summing to 80 s.", "BoltzTraP2, band interpolation and Boltzmann transport, 3 runs (6 atoms, 4 bands): from 4 s (163 irreducible k-points) to 8 s (1,150 irreducible k-points) on 4 vCPUs (AMD EPYC), summing to 17 s.", "Together these used 22 vCPU-minutes."]}}